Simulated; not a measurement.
{"step": "cyclo[C(CH2CH3)CH2CH2CH2CH2]* → cyclo[C(CH2CH3)CH2CH2CH2CH]* + H*", "face": "Ru(10-11)", "about": "Part of a network of reactions for the thermal atomic layer deposition of Ru on itself. The slab was cut from the crystal at rev-vdW-DF2's lattice (a = 2.711, c = 4.276 Å), and is 6.5 Å thick, with its lowest 50% of atoms held. In rev-vdW-DF2 its surface energy is 10% above that of the lowest face that was tried, (0001). In rev-vdW-DF2's tests of this slab with Cl, CO and an adatom, a finer k-mesh than the energies' moved an energy of adsorption by up to 0.02 eV (1.0%), a wider cell (where the site was the same) by 0.008 eV (0.4%), and more held layers by 0.09 eV (4.8%), where the percentages are of those energies' mean size.", "method": "Plane-wave PAW DFT in our DFT code. rev-vdW-DF2 made the structures and vibrations, from starts that learned potentials proposed, and r²SCAN+rVV10, optB88-vdW and RPBE are single points on those structures. optB88-vdW is close kin to rev-vdW-DF2, so their agreement shows little, and RPBE has no dispersion, so it binds large fragments too weakly. A star marks what is adsorbed. Each fragment is alone in its cell on a clean face, where a film that grows is crowded and rough. Energies are electronic, with no zero-point energy unless they say so. The slab is Ru56, with its lowest 28 atoms held, in a cell of 0.93 nm² by 25 Å, with a dipole correction. Its k-mesh is 2×2 shifted for structures and 3×3 for energies, which are extrapolated from a Gaussian smearing of 0.2 eV. Each energy had a search for lower electronic states. rev-vdW-DF2's also tested for a magnet, and the other methods have spin only where it found one. Wavenumbers are with the slab held still, so by the reduced mass the stretch of a bond to one of its atoms is too low, by up to about half where that atom is much the lighter. Reactants and products are each at their lowest found, and apart, from runs that aren't among those timed here. Atoms count as bonded within 1.22 times the sum of their covalent radii plus 0.1 Å, and hollows of different stacking aren't told apart.", "search": "The learned potential PET-MAD began 18 scans and 40 guesses with the bonds half made, and refined the lowest, which it also tried at 24 other places. Another learned potential climbed from 32 copies of the lowest tops. DFT tried 4 of the lowest paths, and a lower one may exist. Moves between sites and conformers are taken to be faster than the step. One calculator jumped between all these structures, which is the likely cause of any warning on its trajectory's energy.", "known_errors": ["Against 15 barriers of small molecules on Ru, Rh, Ir and NiAl, derived from measurements (three are those of functionals that match molecular beams, one of them RPBE), the mean absolute error was 0.41 eV (46% of the mean size) in rev-vdW-DF2, 0.50 (55%) in r²SCAN+rVV10, 0.35 (39%) in optB88-vdW and 0.16 (18%) in RPBE. On average rev-vdW-DF2 put the 7 from the gas 0.56 eV (77%) too low, the 5 splittings on the surface 0.29 eV (31%) too low and the 3 recombinations 0.28 eV (22%) too high. In rev-vdW-DF2, 29 differences between them of over 0.2 eV (0.87 on average) were 58% off, and 86% had the right sign. So rev-vdW-DF2 missed our pass mark (0.2 eV and 25%, with differences under 50% off and 85% right in sign). RPBE met it. Trends between faces are barely tested. No measured case had a halogen, a precursor or a large ligand, or was on Mo or a silicide.", "A random 162 steps were searched again on PET-MAD alone, about three times as hard and from another seed. In rev-vdW-DF2 its top was over 0.1 eV lower (about 14% of a typical barrier) in 24, and that much higher in 11. Only 10 of the lower ones were converged saddles that lead to the products, and those were at most 0.5 eV lower.", "As a test of the program alone, VASP made r²SCAN+rVV10 single points on the same structures for 1099 steps of smaller fragments without spin. Its barriers differed from our DFT code's by a mean 0.004 eV (0.6% of their mean size), and by at most 0.03."], "outcome": "The top is a saddle that was converged on DFT's forces, with a negative curvature along its mode. DFT relaxations from its two sides gave the structures before and after it. Those could stop at 0.05 eV/Å, so either may be a shelf and no true minimum.", "top_above_the_reactants_eV": {"rev-vdW-DF2": 0.01, "r²SCAN+rVV10": -0.01, "optB88-vdW": 0.05, "RPBE": 0.1, "range": "0.11 eV, of values near zero (0.06 eV without RPBE)"}, "reaction_energy_eV": {"rev-vdW-DF2": -0.76, "r²SCAN+rVV10": -0.86, "optB88-vdW": -0.7, "RPBE": -0.5, "range": "0.36 eV, 51% of their mean size (0.16 eV without RPBE)", "signs": "agree"}, "rates": {"about": "By transition-state theory, at kT/h over the highest in free energy of the top and the two sides, with no tunnelling, diffusion or count of equivalent paths. Where two fragments meet, a constant is per site, and is to be multiplied by both coverages. The adsorbate's atoms vibrate harmonically on a rigid slab, with imaginary modes and those under 50 cm⁻¹ raised to that, which understates the entropy of what is loosely bound.", "°C": [200, 300, 400], "forward": {"rev-vdW-DF2_zero_point_change_to_the_top_eV": -0.08, "rev-vdW-DF2_prefactor_over_the_top_at_300_°C_per_s": "5.2e+12", "log10_rate_constant_per_s": {"rev-vdW-DF2": [13.0, 13.1, 13.1], "r²SCAN+rVV10": [13.0, 13.1, 13.1], "optB88-vdW": [12.9, 12.9, 12.9], "RPBE": [12.4, 12.5, 12.5], "range": [0.6, 0.6, 0.6], "range_without_RPBE": [0.1, 0.2, 0.2]}}, "backward": {"rev-vdW-DF2_zero_point_change_to_the_top_eV": 0.03, "rev-vdW-DF2_prefactor_over_the_top_at_300_°C_per_s": "1.3e+13", "log10_rate_constant_per_s": {"rev-vdW-DF2": [4.2, 5.9, 7.1], "r²SCAN+rVV10": [3.1, 5.0, 6.3], "optB88-vdW": [4.7, 6.2, 7.3], "RPBE": [6.4, 7.6, 8.4], "range": [3.3, 2.6, 2.1], "range_without_RPBE": [1.6, 1.2, 1.0]}}}, "in_rev-vdW-DF2": {"apart": {"cyclo[C(CH2CH3)CH2CH2CH2CH2]*": "C to 1 Ru (×2); H to 1 Ru", "cyclo[C(CH2CH3)CH2CH2CH2CH]*": "C to 1 Ru; C to 2 Ru", "H*": "H to 3 Ru"}, "along_the_path": {"before": {"eV_against_the_top_on_the_structures_mesh": -0.01, "parting_C9–H10_Å": 1.28, "bonded": "C to 1 Ru (×2); H to 1 Ru"}, "top": {"eV_against_the_top_on_the_structures_mesh": 0.0, "parting_C9–H10_Å": 1.44, "bonded": "C to 1 Ru (×2); H to 2 Ru"}, "after": {"eV_against_the_top_on_the_structures_mesh": -0.35, "parting_C9–H10_Å": 2.68, "bonded": "H to 1 Ru; C to 1 Ru (×2); H to 3 Ru"}}, "at_the_top": {"bonds_to_the_slab_Å": {"C8–Ru(s)": [2.19], "C9–Ru(s)": [2.31], "H10–Ru(s)": [1.75, 2.0]}, "own_bonds_Å": {"C1–C5": 1.53, "C5–H6": 1.14, "C5–C8": 1.51, "C8–C9": 1.46, "C9–C12": 1.53, "C12–C15": 1.53, "C8–C18": 1.53, "C15–C18": 1.53}, "bader_charge_e": -0.13, "bader_charges_e": {"C1": 0.03, "C5": 0.03, "C8": -0.11, "C9": -0.09, "C12": 0.05, "C15": 0.04, "C18": 0.03}, "work_function_eV": {"clean": 5.2, "with_it": 3.87}, "d_band_centre_of_the_bonded_atoms_when_clean_eV": -1.38, "largest_move_of_a_slab_atom_Å": 0.22, "wavenumbers_cm-1": "448i 43 66 69 127 148 176 209 234 277 298 344 380 545 552 588 656 780 794 822 838 900 922 940 986 993 1014 1026 1069 1091 1127 1164 1187 1191 1225 1243 1263 1281 1293 1339 1345 1371 1396 1407 1424 1437 1446 1566 2435 2657 2834 2848 2912 2918 2937 2975 2994 3007 3012 3020", "structure_Å": "C1 0.00 0.00 3.84; H2 -0.48 0.99 3.90; H3 -0.77 -0.76 4.05; H4 0.77 -0.06 4.63; C5 0.64 -0.19 2.46; H6 -0.25 -0.15 1.74; H7 1.26 0.70 2.24; C8 1.46 -1.44 2.25; C9 2.90 -1.41 2.45; H10 3.70 -1.53 1.25; H11 3.37 -0.46 2.73; C12 3.33 -2.66 3.20; H13 4.31 -3.06 2.89; H14 3.41 -2.39 4.27; C15 2.17 -3.64 2.99; H16 2.35 -4.26 2.07; H17 2.07 -4.39 3.79; C18 0.93 -2.75 2.84; H19 0.50 -2.55 3.84; H20 0.13 -3.23 2.24; Ru(s) 2.28 -1.53 0.22; Ru(s) 4.97 -1.53 -0.29"}}, "run_times": ["a search for a fragment's poses with the learned potential PET-MAD (76 atoms): 465 s on 16 vCPUs (AMD EPYC).", "a search for a step's saddles with the learned potential PET-MAD (76 atoms): 1,204 s on 16 vCPUs (Intel Xeon).", "rev-vdW-DF2 search for a saddle and its ends in our DFT code, with the learned potential PET-MAD choosing the steps, 2 runs (76 atoms): 498 to 619 s each on 16 vCPUs (AMD EPYC, Intel Xeon).", "rev-vdW-DF2 relaxation of a slab in our DFT code (56 atoms): 27 s on 16 vCPUs (AMD EPYC).", "rev-vdW-DF2 single point on a slab in our DFT code, with a search for lower electronic states, 3 runs (56 to 76 atoms): 19 to 619 s each on 16 vCPUs (AMD EPYC, Intel Xeon).", "r²SCAN+rVV10 single point on a slab in our DFT code, with a search for lower electronic states, 2 runs (56 to 76 atoms): 107 to 213 s each on 16 vCPUs (AMD EPYC, Intel Xeon).", "optB88-vdW single point on a slab in our DFT code, with a search for lower electronic states, 2 runs (56 to 76 atoms): 68 to 142 s each on 16 vCPUs (Intel Xeon).", "RPBE single point on a slab in our DFT code, with a search for lower electronic states, 2 runs (56 to 76 atoms): 27 to 29 s each on 16 vCPUs (AMD EPYC).", "searches for saddles and their ends with a learned potential, and not DFT (76 atoms): 19 s on one shared H100.", "rev-vdW-DF2 force constants of an adsorbate by finite differences in our DFT code, 4 runs (76 atoms): 267 to 807 s each on 16 vCPUs (AMD EPYC, Intel Xeon)."]}